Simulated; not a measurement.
{"formula": "Ca3Co4P4", "space_group": "I-43m", "property": "magnetocrystalline anisotropy and orbital moments", "method": {"name": "r²SCAN with spin–orbit coupling, by second variation with a local stand-in for r²SCAN's exchange–correlation kernel in the spins' response", "program": "dft", "known_error": "We haven't tested its orbital moments against measurements."}, "notes": ["These values belong to the calculated collinear order, which may well not be the real one, and another order would have others.", "Orbital moments are means over a site's atoms, within atomic spheres, in second variation, and positive where parallel to the atom's spin.", "The finest k-mesh has 216 points, with 101 empty bands and a smearing of 0.1 eV.", "The remaining notes are on the crystal's structure and ground state.", "r²SCAN puts the magnetic metals Cr, Fe and Co too low in energy beside many of their compounds, so one that has been made can seem unstable, most of all where that element is among its competing phases.", "r²SCAN can give a metal moments that are too large, or that the real one lacks, and can choose the wrong order."], "caution": "The crystal's structure or ground state is in some doubt; see the notes after the results.", "structure": {"cell": {"a": 6.967}, "sites": [["Ca", "6b", 0, 0.5, 0.5], ["Co", "8c", 0.1343, 0.1343, 0.1343], ["P", "8c", 0.315, 0.315, 0.315]], "relaxed_in": "r²SCAN", "starting_structure": "a calculated one from the Alexandria database"}, "values": {"anisotropy_constant_MJ_per_m3": null, "spin_magnetisation_T": 0.14, "orbital_moments_μB": {"spins along a": {"Co": 0.011}}}, "ground_state": {"method": "r²SCAN", "program": "dft", "energy_above_hull_meV_per_atom": 42, "magnetic_order": "ferromagnetic", "kind_of_order_is_decided_in_this_method": false}, "notes_on_the_results": {"notes": ["Spin–orbit coupling is added to the collinear state by second variation. In r²SCAN the spin moments within atomic spheres are Co 0.56 μB.", "The crystal and its order are cubic, so to second order in the coupling no direction is favoured. The fourth-order constant that is left isn't calculated. In a metal it is usually some hundredths of a MJ/m³, but can be much more where an atom has a large orbital moment.", "The remaining notes are on the crystal's structure and ground state.", "The magnetic order is undecided, since the lowest states are too close to rank with confidence."]}, "run_times": {"this_property": ["r²SCAN single point with force-theorem magnetic anisotropy (11 atoms, 6×6×6 k-mesh, spin-polarised): 67 s on 4 vCPUs (AMD EPYC)."]}}